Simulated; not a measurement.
{"formula": "YMg", "space_group": "Pm-3m", "property": "relaxed structure and ground state", "method": {"name": "LDA", "program": "dft", "in_general": "The crystal is relaxed with density functional theory in a plane-wave PAW code, using LDA, the local density approximation, with spin. DFT starts from a learned potential's guess (PET-MAD or PET-OMat) where that lies near the starting structure, and from the starting structure too where the guess goes far. A few collinear magnetic orders are tried wherever a moment survives, and the relaxation keeps the starting symmetry unless such an order lowers it. All this is at 0 K, for perfectly ordered crystals, without zero-point energy, spin–orbit coupling, a Hubbard U or long-range dispersion forces.", "caveats": ["Its PAW files were made for PBE, and in tests two programs' LDA formation energies typically differed by 0.01 eV per atom, and by 0.02 in oxides."]}, "values": {"volume_Å3_per_atom": 25.42, "density_g_per_cm3": 3.7, "formation_energy_eV_per_atom": -0.106, "band_gap_eV": 0.0, "magnetic_order": "none"}, "structure": {"cell": {"a": 3.705}, "sites": [["Y", "1a", 0, 0, 0], ["Mg", "1b", 0.5, 0.5, 0.5]], "relaxed_in": "LDA", "starting_structure": "a measured one from the Crystallography Open Database", "before_relaxation": {"space_group": "Pm-3m", "cell": {"a": 3.797}, "sites": [["Y", "1a", 0, 0, 0], ["Mg", "1b", 0.5, 0.5, 0.5]]}}, "measured": ["Measured at an unlisted temperature: a = 3.797 Å (Zanicchi et al., Journal of the Less-Common Metals 142, L31, 1988; COD 1539461). The relaxed volume is 7.1% smaller."], "notes_on_the_results": {"notes": ["Relaxed YMg: space group Pm-3m, 2 atoms in the primitive cell, 25.42 Å³ per atom, 3.70 g/cm³", "Neighbours: Y has 8 Mg at 3.21 Å and 6 Y at 3.70 Å. Mg has 8 Y at 3.21 Å and 6 Mg at 3.70 Å.", "Formation energy: −0.106 eV per atom, from hcp Y (space group P6_3/mmc) and hcp Mg (space group P6_3/mmc).", "Magnetism: no moments. No lower state came from starting with parallel or opposed spins.", "Band gap (LDA): none, so it is a metal. The density of states at the Fermi level, averaged over about 0.1 eV, is 1.36 per eV per atom."]}, "run_times": {"this_calculation": ["LDA single point, 8 runs: from 1 s (2 atoms, 1,024 k-points, light settings) to 4 s (4 atoms, 512 k-points, spin-polarised, light settings) on 4 vCPUs (AMD EPYC), summing to 18 s.", "LDA relaxation, 2 runs (2 atoms, 3 steps): 3 s (13×13×13 k-mesh) and 5 s (4,394 k-points) on 4 vCPUs (AMD EPYC).", "LDA single point with band energies (2 atoms, 864 k-points, bands at 146 k-points): 2 s on 4 vCPUs (AMD EPYC).", "Together these used 1.9 vCPU-minutes."]}}